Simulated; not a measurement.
{"property": "hyperfine couplings of a paramagnetic defect, as ESR and ENDOR would see them", "host": "α-Al₂O₃", "formula": "Al2O3", "defect": "C on a site of O next to Si on a site of Al", "symbol": "C_O–Si_Al", "charge": 0, "spin_S": "1/2", "method": "Every coupling is calculated by DFT, and not measured, in the plane-wave PAW program VASP 6.6.1 (a patched build), with the tensors as in Szász, Hornos, Marsman and Gali (Phys. Rev. B 88, 075202). Each is under its method's name: the screened hybrid HSE06; DD-PBE0, an unscreened hybrid with a share of 1/ε∞ = 0.322 of exact exchange (with ε∞ from r²SCAN in our DFT code); the meta-GGA r²SCAN; or the GGA PBEsol. With less exact exchange a trapped carrier tends to spread further. The cell has 190 sites, on r²SCAN's lattice from our DFT code, with the Γ point alone, a cutoff of 400 eV and the PAW files Al_GW, C, O and Si_GW. The starting structure and the spin came from an earlier search over sites, shapes and spins, in r²SCAN and HSE06 in our DFT code. HSE06 relaxed it at that spin, aiming at forces under 0.05 eV/Å. Each method was then made self-consistent at that one structure and spin, from HSE06's orbitals. The contact term includes VASP's perturbative term for the core's polarisation at C and O, which VASP finds with a GGA's potential in every method. It leaves out the frozen core's polarisation at Al and Si. The calculation is scalar-relativistic, with no spin–orbit coupling, and so has no g shift and no orbital term. It has no vibrations either. Nuclear spins, moments and abundances are from EasySpin's table, after Stone (IAEA INDC(NDS)-0658 and 0650).", "lab_check": "For nuclei other than transition-metal guests' own, the method passed its check against 73 measured couplings of 45 centres: HSE06's median error in a coupling's size was 7%, with 65 within 30%. DD-PBE0's was 7%, r²SCAN's 10% and PBEsol's 19%. HSE06's median error in 16 measured quadrupole couplings' sizes was 8%, and 58 of 71 centres had the point group of their source's model. Signs weren't checked, and many of the measured values were read from abstracts or from others' tables. Another 8 measured centres have no finished calculation.", "known_error": "In tests in HSE06 on a few centres, the largest coupling of the atom with the most spin changed by up to 7% in a cell twice as large (5 centres, in SiC, AlN, Si₃N₄ and HfO₂), by up to 3% with a higher cutoff and finer grids (9 centres), and by under 1% when relaxed further (10). In the first two of those tests, weaker couplings changed by up to 11% and 6%. All of those were at the Γ point. For five more centres in smaller cells of InGaZnO₄, In₂O₃ and ZnO, three of them at a mean-value point, the higher cutoff and finer grids changed none by over 4%. In narrower gaps the spin reaches further, and the errors are larger: for Se⁺ in Si, in PBEsol, 512 sites on a mesh changed the nearest Si's coupling by about 20%, and a weaker one by over a factor of two. Each PAW file was tested on a few small radicals or free ions, against all-electron X2C in PySCF in the same functional, with the coupling's operator by our own code. Each isotope below has VASP's error in a for the worst test with s-like spin, and for the worst with pure p or d spin, whose a comes from polarisation alone, where there was such a test. Those errors are percentages of the all-electron HSE06 value, and a positive one lies on the side away from zero. With p or d spin, much of r²SCAN's and PBEsol's difference from HSE06 in a is this error in the core's treatment, so b and the atoms' spins compare the functionals more fairly. The field gradients weren't tested in that way. Quadrupole couplings of B, Zn, Ga, Ge and In may be somewhat off. Searching 61 defects again, with three times the random moves, found a lower state at 7 of their 183 stable charges (4%).", "definitions": "Couplings are for H = S·A·I, with the state's whole spin S, and include the sign of the isotope's magnetic moment. The isotropic part a is the contact term. The axial part b is half of the dipolar principal value of largest size, so an axial tensor has a + 2b along its axis and a − b across it. At g = 2, 28.0 MHz splits a line by 1 mT. Vzz is the electric field gradient's principal value of largest size, and η is |Vxx − Vyy|/|Vzz|. In the methods other than HSE06, b and Vzz are from the principal values whose axes lie nearest to HSE06's. An atom's spin is the net spin, in electrons, of all the space that is nearer to it than to any other atom, so a vacancy's is shared among its neighbours. The parts by angular momentum are those within its PAW sphere, which misses much of a diffuse orbital and can take in some of a neighbour's. Places are in Å from the defect's middle. They and the axes are in the Cartesian frame of the primitive cell below. A small v is a vacancy.", "notes": ["The quadrupole coupling of Al may be somewhat too small, through its PAW file."], "structure_in_HSE06": {"in_words": "One C lies on a 4-fold site of O, with 1 Si at 1.80 Å and 3 Al at 1.92 to 2.04 Å. One Si lies on a 6-fold site of Al, with 5 O at 1.79 to 1.99 Å and 1 C at 1.80 Å. Those two atoms are 1.80 Å apart.", "atoms_as_element_x_y_z_spin": ["C -0.35 0.71 0.42 0.74", "Si 0.35 -0.71 -0.42 0.01", "O -0.50 -2.06 0.39 0.00", "O 1.96 -0.79 0.40 0.02", "O 1.07 -1.91 -1.66 0.00", "O -1.06 -0.71 -1.71 0.02", "Al -2.05 0.67 1.32 0.01", "O 1.12 0.54 -1.76 0.00", "Al 0.42 2.05 -0.84 0.02", "Al 0.30 2.10 1.76 0.04"]}, "spin_on_all_atoms_by_element": {"HSE06": {"Al": 0.08, "C": 0.74, "O": 0.17, "Si": 0.01}, "DD-PBE0": {"Al": 0.08, "C": 0.74, "O": 0.16, "Si": 0.01}, "r²SCAN": {"Al": 0.07, "C": 0.74, "O": 0.18, "Si": 0.01}, "PBEsol": {"Al": 0.09, "C": 0.7, "O": 0.2, "Si": 0.01}}, "isotopes": {"¹³C": {"I": "1/2", "γ/2π_MHz/T": 10.708, "natural_abundance_percent": 1.07, "tests_on_radicals": {"with s-like spin": {"all_electron_a_in_HSE06_MHz": 288, "VASP's_error_percent": {"HSE06": 1, "r²SCAN": 9, "PBEsol": 5}}, "with pure p spin": {"all_electron_a_in_HSE06_MHz": 83.2, "VASP's_error_percent": {"HSE06": 5, "r²SCAN": 40, "PBEsol": 19}}, "VASP's_error_in_b_in_HSE06_percent": 3}}, "²⁹Si": {"I": "1/2", "γ/2π_MHz/T": -8.465, "natural_abundance_percent": 4.6832, "tests_on_radicals": {"with s-like spin": {"all_electron_a_in_HSE06_MHz": -416, "VASP's_error_percent": {"HSE06": 1, "r²SCAN": -5, "PBEsol": 2}}, "with pure p spin": {"all_electron_a_in_HSE06_MHz": -145, "VASP's_error_percent": {"HSE06": 3, "r²SCAN": -15, "PBEsol": 8}}, "VASP's_error_in_b_in_HSE06_percent": -1}}, "²⁷Al": {"I": "5/2", "γ/2π_MHz/T": 11.103, "Q_barn": 0.1466, "natural_abundance_percent": 100.0, "tests_on_radicals": {"with s-like spin": {"all_electron_a_in_HSE06_MHz": 640, "VASP's_error_percent": {"HSE06": -1, "r²SCAN": -5, "PBEsol": 0}}, "with pure p spin": {"all_electron_a_in_HSE06_MHz": -118, "VASP's_error_percent": {"HSE06": 4, "r²SCAN": 11, "PBEsol": -4}}, "VASP's_error_in_b_in_HSE06_percent": 0}}, "¹⁷O": {"I": "5/2", "γ/2π_MHz/T": -5.774, "Q_barn": -0.0256, "natural_abundance_percent": 0.038, "tests_on_radicals": {"with s-like spin": {"all_electron_a_in_HSE06_MHz": -275, "VASP's_error_percent": {"HSE06": 3, "r²SCAN": 15, "PBEsol": 6}}, "with pure p spin": {"all_electron_a_in_HSE06_MHz": -58.8, "VASP's_error_percent": {"HSE06": 5, "r²SCAN": 69, "PBEsol": 19}}, "VASP's_error_in_b_in_HSE06_percent": 2}}}, "about_the_shells": "No symmetry was imposed on the runs. The approximate point group has those of the crystal's operations that keep the nearby atoms within 0.07 Å (0.2 Å in a flexible network, if its bonds match), and the main spins and their couplings within 15%, in HSE06 or on a mesh if one was run. Spins and tensors are averaged over it, since the supercell and its k-point often have less symmetry than the defect. Where they split like nuclei by more than that, the group found is too low. A shell is the nuclei of one element that lie about as far from the defect's middle and whose principal values match within about 5% of the largest, by symmetry or by chance. Its values are their mean, and its place, neighbours and axis are those of one of them. Only the defect's own atoms, those with the most spin and the most strongly coupled are given, and none that lies nearly as close to the defect's image in the next cell. The values are for one frozen structure, whose spin can be gathered on fewer atoms than ESR finds. A real centre that hops or tunnels between like distortions shows their average, and one on another of the host's sites may differ.", "approximate_point_group": "C1", "shells": [{"nucleus": "¹³C", "count": 1, "role": "the defect's own and the one with the most spin in HSE06", "place_Å": "-0.35 0.71 0.42", "neighbours": "1 Si at 1.80 Å and 3 Al at 1.92 to 2.04 Å", "spin_on_each_atom": {"HSE06": 0.736, "DD-PBE0": 0.743, "r²SCAN": 0.74, "PBEsol": 0.7}, "spin_in_its_sphere_in_HSE06": {"s": 0.018, "p": 0.367}, "isotropic_a_MHz": {"HSE06": 38.5, "DD-PBE0": 39.8, "r²SCAN": 90.0, "PBEsol": 36.6}, "core's_part_of_a_in_HSE06_MHz": -73.4, "axial_b_MHz": {"HSE06": 65.9, "DD-PBE0": 66.2, "r²SCAN": 67.3, "PBEsol": 62.5}, "principal_values_in_HSE06_MHz": [170, -27.6, -27.4], "axis_of_b_in_HSE06": "0.61 -0.22 0.76"}, {"nucleus": "²⁹Si", "count": 1, "role": "the defect's own", "place_Å": "0.35 -0.71 -0.42", "from_the_nearest_atom_with_the_most_spin_Å": 1.8, "neighbours": "5 O at 1.79 to 1.99 Å and 1 C at 1.80 Å", "spin_on_each_atom": {"HSE06": 0.012, "DD-PBE0": 0.011, "r²SCAN": 0.009, "PBEsol": 0.013}, "spin_in_its_sphere_in_HSE06": {"s": -0.005, "p": -0.003, "d": 0.007}, "isotropic_a_MHz": {"HSE06": 44.4, "DD-PBE0": 45.9, "r²SCAN": 46.3, "PBEsol": 41.4}, "axial_b_MHz": {"HSE06": -1.9, "DD-PBE0": -1.94, "r²SCAN": -1.88, "PBEsol": -1.69}, "principal_values_in_HSE06_MHz": [46.7, 46.0, 40.6], "axis_of_b_in_HSE06": "0.16 0.30 0.94"}, {"nucleus": "²⁷Al", "count": 1, "place_Å": "0.30 2.10 1.76", "from_the_nearest_atom_with_the_most_spin_Å": 2.04, "neighbours": "5 O at 1.87 to 2.05 Å and 1 C at 2.04 Å", "spin_on_each_atom": {"HSE06": 0.037, "DD-PBE0": 0.038, "r²SCAN": 0.035, "PBEsol": 0.036}, "spin_in_its_sphere_in_HSE06": {"s": 0.008, "p": 0.013, "d": 0.007}, "isotropic_a_MHz": {"HSE06": 66.4, "DD-PBE0": 66.7, "r²SCAN": 61.5, "PBEsol": 67.0}, "axial_b_MHz": {"HSE06": 7.33, "DD-PBE0": 7.41, "r²SCAN": 7.02, "PBEsol": 6.92}, "principal_values_in_HSE06_MHz": [81.0, 59.1, 59.0], "axis_of_b_in_HSE06": "0.22 0.80 0.56", "quadrupole_coupling_eQVzz/h_MHz": {"HSE06": -6.13, "DD-PBE0": -6.17, "r²SCAN": -6.03, "PBEsol": -6.05}, "η_in_HSE06": 0.29}, {"nucleus": "²⁷Al", "count": 1, "place_Å": "0.42 2.05 -0.84", "from_the_nearest_atom_with_the_most_spin_Å": 2.0, "neighbours": "5 O at 1.86 to 2.04 Å and 1 C at 2.00 Å", "spin_on_each_atom": {"HSE06": 0.024, "DD-PBE0": 0.024, "r²SCAN": 0.021, "PBEsol": 0.023}, "spin_in_its_sphere_in_HSE06": {"s": 0.004, "p": 0.007, "d": 0.005}, "isotropic_a_MHz": {"HSE06": 32.8, "DD-PBE0": 32.9, "r²SCAN": 29.0, "PBEsol": 32.9}, "axial_b_MHz": {"HSE06": 5.08, "DD-PBE0": 5.14, "r²SCAN": 4.84, "PBEsol": 4.73}, "principal_values_in_HSE06_MHz": [43.0, 27.9, 27.5], "axis_of_b_in_HSE06": "0.59 0.66 -0.45", "quadrupole_coupling_eQVzz/h_MHz": {"HSE06": -11.1, "DD-PBE0": -11.2, "r²SCAN": -10.8, "PBEsol": -10.8}, "η_in_HSE06": 0.28}, {"nucleus": "¹⁷O", "count": 1, "place_Å": "1.27 0.71 2.61", "from_the_nearest_atom_with_the_most_spin_Å": 2.73, "neighbours": "4 Al at 1.86 to 1.97 Å", "spin_on_each_atom": {"HSE06": 0.04, "DD-PBE0": 0.039, "r²SCAN": 0.041, "PBEsol": 0.045}, "spin_in_its_sphere_in_HSE06": {"s": 0.003, "p": 0.027}, "isotropic_a_MHz": {"HSE06": -28.1, "DD-PBE0": -28.8, "r²SCAN": -30.3, "PBEsol": -25.9}, "core's_part_of_a_in_HSE06_MHz": 4.23, "axial_b_MHz": {"HSE06": -5.84, "DD-PBE0": -5.75, "r²SCAN": -6.25, "PBEsol": -6.45}, "principal_values_in_HSE06_MHz": [-39.8, -22.3, -22.3], "axis_of_b_in_HSE06": "0.63 0.04 0.78", "quadrupole_coupling_eQVzz/h_MHz": {"HSE06": 2.36, "DD-PBE0": 2.36, "r²SCAN": 2.25, "PBEsol": 2.2}, "η_in_HSE06": 0.49}, {"nucleus": "¹⁷O", "count": 1, "place_Å": "-1.27 2.19 -1.70", "from_the_nearest_atom_with_the_most_spin_Å": 2.74, "neighbours": "4 Al at 1.85 to 1.97 Å", "spin_on_each_atom": {"HSE06": 0.036, "DD-PBE0": 0.035, "r²SCAN": 0.037, "PBEsol": 0.04}, "spin_in_its_sphere_in_HSE06": {"s": 0.003, "p": 0.024}, "isotropic_a_MHz": {"HSE06": -24.4, "DD-PBE0": -25.0, "r²SCAN": -26.3, "PBEsol": -22.3}, "core's_part_of_a_in_HSE06_MHz": 3.75, "axial_b_MHz": {"HSE06": -5.21, "DD-PBE0": -5.12, "r²SCAN": -5.6, "PBEsol": -5.75}, "principal_values_in_HSE06_MHz": [-34.8, -19.2, -19.2], "axis_of_b_in_HSE06": "0.28 -0.59 0.75", "quadrupole_coupling_eQVzz/h_MHz": {"HSE06": 2.31, "DD-PBE0": 2.32, "r²SCAN": 2.2, "PBEsol": 2.16}, "η_in_HSE06": 0.44}, {"nucleus": "²⁷Al", "count": 1, "place_Å": "-2.05 0.67 1.32", "from_the_nearest_atom_with_the_most_spin_Å": 1.92, "neighbours": "5 O at 1.88 to 2.02 Å and 1 C at 1.92 Å", "spin_on_each_atom": {"HSE06": 0.013, "DD-PBE0": 0.013, "r²SCAN": 0.01, "PBEsol": 0.014}, "spin_in_its_sphere_in_HSE06": {"s": -0.002, "d": 0.004}, "isotropic_a_MHz": {"HSE06": -18.8, "DD-PBE0": -19.6, "r²SCAN": -23.1, "PBEsol": -15.9}, "axial_b_MHz": {"HSE06": 2.75, "DD-PBE0": 2.79, "r²SCAN": 2.58, "PBEsol": 2.53}, "principal_values_in_HSE06_MHz": [-21.8, -21.3, -13.3], "axis_of_b_in_HSE06": "-0.42 -0.13 0.90", "quadrupole_coupling_eQVzz/h_MHz": {"HSE06": -13.1, "DD-PBE0": -13.3, "r²SCAN": -12.9, "PBEsol": -12.6}, "η_in_HSE06": 0.19}, {"nucleus": "¹⁷O", "count": 1, "place_Å": "-1.06 -0.71 -1.71", "from_the_nearest_atom_with_the_most_spin_Å": 2.66, "neighbours": "3 Al at 1.88 to 1.98 Å and 1 Si at 1.92 Å", "spin_on_each_atom": {"HSE06": 0.024, "DD-PBE0": 0.023, "r²SCAN": 0.025, "PBEsol": 0.028}, "spin_in_its_sphere_in_HSE06": {"s": 0.001, "p": 0.017}, "isotropic_a_MHz": {"HSE06": -10.7, "DD-PBE0": -11.0, "r²SCAN": -11.8, "PBEsol": -9.42}, "core's_part_of_a_in_HSE06_MHz": 2.83, "axial_b_MHz": {"HSE06": -3.97, "DD-PBE0": -3.87, "r²SCAN": -4.35, "PBEsol": -4.5}, "principal_values_in_HSE06_MHz": [-18.6, -6.77, -6.67], "axis_of_b_in_HSE06": "0.12 0.67 0.73", "quadrupole_coupling_eQVzz/h_MHz": {"HSE06": 3.06, "DD-PBE0": 3.09, "r²SCAN": 2.96, "PBEsol": 2.83}, "η_in_HSE06": 0.48}], "agreement_between_methods": {"about": "Each is against HSE06. The overlap is 1 − Σ|s − s′|/Σ(|s| + |s′|) over all atoms, and is 1 where their spins are the same. The counts and the mean are over the shells above that have a principal value of 5 MHz or more in HSE06, and the mean is of the changes' sizes, in the principal value whose axis lies nearest to that of HSE06's largest.", "DD-PBE0": {"overlap_of_the_atoms'_spins": 0.99, "shells_with_the_same_sign_of_a": "8 of 8", "same_strongest_shell": true, "mean_change_in_the_largest_principal_value_percent": 2}, "r²SCAN": {"overlap_of_the_atoms'_spins": 0.99, "shells_with_the_same_sign_of_a": "8 of 8", "same_strongest_shell": true, "mean_change_in_the_largest_principal_value_percent": 12}, "PBEsol": {"overlap_of_the_atoms'_spins": 0.96, "shells_with_the_same_sign_of_a": "8 of 8", "same_strongest_shell": true, "mean_change_in_the_largest_principal_value_percent": 5}}, "host_crystal": {"space_group": "R-3c", "primitive_cell_Å": ["-4.7596 0.0000 0.0000", "2.3798 -4.1219 0.0000", "-2.3798 1.3740 4.3321"], "supercell_matrix": [[-2, -3, -1], [0, 2, -1], [3, 0, -1]], "nearest_image_Å": 12.7}, "run_times": ["a rough start in PBEsol or PBEsol+U, an HSE06 relaxation, and the couplings in HSE06 and then in the three other methods, in VASP (190 atoms): 4,072 s on 16 vCPUs (AMD EPYC)."]}